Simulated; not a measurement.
{"series": "Interstitial Ag at the dislocations of CdTe", "what_changes": "the dislocation", "about": "These values are gathered from the members' own records, and the series may have further members that aren't given here. A pair of members is compared in the methods that have both. The methods disagree on it if two put it in opposite orders, each by more than any stated margin, and it's otherwise too close to tell if one is within that margin. Signs are counted likewise. A percentage is null where the mean size is within the margin. Agreement between methods doesn't show that they're right.", "quantities": [{"quantity": "the binding energy at the best place found, with the Fermi level at mid-gap unless a note says otherwise, in eV (positive for attraction)", "methods_and_checks": ["Plane-wave PAW DFT, on periodic arrays of dislocations 1 to 4 nm apart. r²SCAN relaxed the structures, and the other methods are single points. This kind of calculation missed its small check against measurements. In Si, r²SCAN binds neutral O 44% and neutral B 90% more strongly than measured, and neutral Au 53% more weakly, though measurements average over sites. A weaker check of sites, mostly against images of nitride alloys, passed with 9 of 10: in eight cases in GaN, AlN and diamond (four from one experiment) r²SCAN puts the solute on the observed side of the core, as its size alone would, and in GaN it picks the dislocation that gathers more Al, but not the one that gathers more Mg. Binding energies in other hosts, and the charge levels, are unchecked."], "members": [{"member": "30° Shockley partial (Cd core)", "note": "Its charge is +1 at the core and +1 in the perfect crystal. Its record lists doubts.", "r²SCAN": -0.17, "HSE06": -0.18, "dielectric-dependent r²SCAN hybrid": -0.18}, {"member": "30° Shockley partial (Te core)", "note": "Its charge is +1 at the core and +1 in the perfect crystal. Its Fermi level is 57% of the way up the gap. Its record lists doubts.", "r²SCAN": 1.13, "HSE06": 1.16, "dielectric-dependent r²SCAN hybrid": 1.19}, {"member": "Frank partial of interstitial type (Cd core)", "note": "Its charge is +1 at the core and +1 in the perfect crystal. Its Fermi level is 65% of the way up the gap. Its record lists doubts.", "r²SCAN": 0.69, "HSE06": 0.6, "dielectric-dependent r²SCAN hybrid": 0.61}, {"member": "Frank partial of interstitial type (Te core)", "note": "Its charge is +1 at the core and +1 in the perfect crystal. Its record lists doubts.", "r²SCAN": 0.79, "HSE06": 0.85, "dielectric-dependent r²SCAN hybrid": 0.85}, {"member": "perfect screw dislocation (shuffle set)", "note": "Its charge is +1 at the core and +1 in the perfect crystal. Its record lists doubts.", "r²SCAN": 0.47, "HSE06": 0.67, "dielectric-dependent r²SCAN hybrid": 0.62}], "agreement": {"margin": 0.03, "all methods": {"on_each_member's_sign": {"agree": 5, "disagree": 0}, "on_each_pair's_order": {"agree": 9, "disagree": 1}}, "HSE06 against r²SCAN": {"on_each_member's_sign": {"agree": 5, "disagree": 0}, "on_each_pair's_order": {"agree": 9, "disagree": 1}, "mean_difference": 0.038, "mean_absolute_difference_as_percent_of_the_mean_size": 12.0, "mean_absolute_difference_in_changes_between_members_as_percent_of_their_mean_size": 22.3}, "dielectric-dependent r²SCAN hybrid against r²SCAN": {"on_each_member's_sign": {"agree": 5, "disagree": 0}, "on_each_pair's_order": {"agree": 9, "disagree": 0, "too_close_to_tell": 1}, "mean_difference": 0.036, "mean_absolute_difference_as_percent_of_the_mean_size": 11.1, "mean_absolute_difference_in_changes_between_members_as_percent_of_their_mean_size": 18.2}}}]}